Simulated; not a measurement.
{"formula": "GdCo2Ge2", "space_group": "I4/mmm", "property": "surface energy and work function", "of": {"face": "(1 0 1)", "termination": "half a plane of Gd, with Co at 0.92 Å beneath it as cut"}, "method": {"name": "r²SCAN on a slab", "program": "dft"}, "notes": ["The cut leaves half of one plane on each side, and a face that ends in a whole plane can have very different values.", "The cut breaks 18.7 Gd–Co (3.21 Å), 18.7 Gd–Ge (3.08 Å), 9.3 Co–Co (2.78 Å) and 9.3 Co–Ge (2.32 Å) bonds per nm², for the two new faces together.", "The remaining notes are on the crystal's structure and ground state.", "r²SCAN puts the magnetic metals Cr, Fe and Co too low in energy beside many of their compounds, so one that has been made can seem unstable, most of all where that element is among its competing phases.", "r²SCAN can choose the wrong magnetic order in a metal."], "caution": "Some of these results are doubtful; see the notes after them.", "values": {"surface_energy_J_per_m2": null, "work_function_eV": null}, "structure": {"cell": {"a": 3.937, "c": 10.142}, "sites": [["Gd", "2a", 0, 0, 0], ["Co", "4d", 0, 0.5, 0.25], ["Ge", "4e", 0, 0, 0.3706]], "relaxed_in": "r²SCAN", "starting_structure": "a calculated one from the Materials Project", "slab": {"atoms": 30, "thickness_A": 11.0, "surface_cell": {"a": 3.94, "b": 10.88, "gamma": 90.0}}}, "ground_state": {"method": "r²SCAN", "program": "dft", "energy_above_hull_meV_per_atom": 11, "magnetic_order": "antiferromagnetic", "kind_of_order_is_decided_in_this_method": false}, "notes_on_the_results": {"notes": ["The slab, or the cell that it's set against, may not have kept the crystal's state of spins and orbitals. So its figures are unreliable, and none is given as a value.", "The slab is bare and stoichiometric. A learned potential (PET-OMat, with Tb for Gd) chose its cut and starting positions, from which r²SCAN relaxed it.", "The remaining notes are on the crystal's structure and ground state.", "The crystal lies 11 meV per atom above another structure of this formula, one from the Materials Project in space group I4/mmm, which starts out like this one and relaxes to a lower minimum that is 2% larger in volume."], "on_the_method": {"known_error": "None applies, since it gives no value."}}, "run_times": {"this_property": ["The learned potential PET-OMat, first guess at the structure, which DFT may not use (10 atoms): 8 s on 4 vCPUs (AMD EPYC).", "The learned potential PET-OMat, screening and relaxations of candidate slabs, 3 runs (at most 96 atoms): from 38 s (1 face) to 2.5 min (13 faces) on 16 vCPUs (AMD EPYC), summing to 4.1 min.", "r²SCAN relaxation in a fixed cell, 5 runs (spin-polarised, cell with vacuum): from 62 s (20 atoms, 100 k-points, 5 steps) to 9.2 min (30 atoms, 40 k-points, 7 steps) on 16 vCPUs (AMD EPYC), summing to 28 min.", "r²SCAN single point, 9 runs (spin-polarised): from 30 s (10 atoms, 1,372 k-points) to 3.1 min (30 atoms, 70 k-points, cell with vacuum) on 16 vCPUs (AMD EPYC), summing to 17 min.", "Together these used 13 vCPU-hours.", "These runs were for 5 cuts of its faces together."]}}